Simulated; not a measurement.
{"material": "Fd-3m Bi₂Ru₂O₇(100) on P4/mmm TiAlN₂(001) [rock salt (100)]", "family": "joints between two conductors", "design": {"substrate": "TiAlN2", "film": "Bi2Ru2O7", "fit": 1}, "method": "One abrupt interface between two stoichiometric slabs in vacuum, at 0 K, with the film strained to the substrate. Indices are on the axes of each space group's standard setting. Each crystal was relaxed beforehand in r²SCAN+rVV10 in VASP. The learned potential PET-MAD ranked its faces and endings, and with D3 chose the arrangement, and but for magnetic metals and some other magnets set the film's thinning and inner displacements and each slab's far face, which DFT holds as they are. r²SCAN+rVV10 in our DFT code (PAW, 480 eV, dipole correction) relaxed up to 6 Å on each side of the interface, and the same atoms of each slab alone, for up to three pairs of endings. The values are those of the pair with the highest work of separation less the cost of its two cuts, which is the potential's less what the bare slabs gain in DFT.", "check_against_measurements": {"summary": "The works were compared with published values for 30 pairs. The 6 pairs of solid elements, whose values rest on estimated surface energies, were 0.27 J/m² off (root mean square), but the 24 of a metal on a carbide, nitride or boride, mostly measured as liquid drops and then raised by 28% (the median by which the solid metals' calculated surface energies exceed their liquids' measured surface tensions), were 1.3 J/m² too high on average, and their differences hardly beat predicting none (1.15 against 1.26 J/m²). The work functions of 41 faces, nearly all of elements, were 0.31 eV off, and 0.11 eV too low on average. Works between other compounds, and the distance, are unchecked. About a fifth of the library was added after this comparison: most of its magnets, ordered alloys and semimetals, every crystal of over 24 atoms, and those with Pr, Nd or a noble gas.", "properties": {"work of separation": {"bar": "missed, with an error in a change of 1.18 J/m², against a bar of 0.45 and 1.44 for predicting no change", "least_change_taken_as_resolved": "1.45 J/m²"}, "contact potential": {"bar": "missed, with an error in a change of 0.41 eV, against a bar of 0.30 and 0.82 for predicting no change", "least_change_taken_as_resolved": "0.45 eV"}}}, "warnings": ["Under this face, TiAlN₂'s ordered cell has planes with unlike shares of Al and Ti, where a random alloy's are alike. So its bare levels and the values belong to this ordering and ending, and needn't be the alloy's.", "TiAlN₂ is a small ordered cell, which stands for a crystal whose mixed atoms are usually disordered.", "Nothing tests how far the two crystals would react in time, or whether this interface could be grown. Other faces, endings or oxygen contents can give very different values."], "caution": "Some of these results are doubtful; see the notes after them.", "substrate": {"formula": "TiAlN2", "space_group": "P4/mmm", "lattice_lengths_A": [2.923, 2.923, 4.207], "face": "(001)", "cells_in_the_ending": 1, "outer_planes_before_relaxing": "TiN, AlN at 2.1 Å", "on_the_relaxed_bare_face": "each element's outermost atom lies at a depth of 0.0 Å for N, 0.0 Å for Ti and 2.1 Å for Al", "bare_work_function_eV": 1.68}, "film": {"formula": "Bi2Ru2O7", "space_group": "Fd-3m", "lattice_lengths_A": [10.266, 10.266, 10.266], "face": "(100)", "cells_in_the_ending": 1, "outer_planes_before_relaxing": "BiRu, O at 0.8 Å, O₅ at 1.3 Å, O at 1.8 Å (the cut goes through a plane of Bi₂Ru₂, and leaves it partly filled, with BiRu)", "on_the_relaxed_bare_face": "each element's outermost atom lies at a depth of 0.0 Å for O, 0.9 Å for Bi and 1.4 Å for Ru", "note": "The lattice lengths are the unstrained crystal's, and the bare levels the strained film's.", "bare_work_function_eV": 4.75}, "fit": "2 cells of Bi₂Ru₂O₇(100) on 13 of TiAlN₂(001), with [010] along [320], in 111.1 Å² and 266 atoms; the film is strained by +2.7% and +2.7% in the plane and −1.3% along its normal", "values": {"work_of_separation_J_per_m2": 2.1, "shortest_distance_across_A": 1.75, "contact_potential_eV": 3.07}, "standard_errors": {}, "definitions": {"work_of_separation_J_per_m2": "The energy to part the interface into two relaxed slabs, with the film still strained.", "shortest_distance_across_A": "The shortest distance between an atom of the substrate and one of the film.", "contact_potential_eV": "The film's work function less the substrate's, on the bare faces that join."}, "search": ["the learned potential PET-MAD, with D3's dispersion, relaxed 32 placings of 2 pairs of endings, and has a work of separation of 1.95 J/m² for this one", "TiAlN₂ ends, before relaxing and in one cell of its face, in TiN, AlN at 2.1 Å", "Bi₂Ru₂O₇ ends, before relaxing and in one cell of its face, in BiRu, O at 0.8 Å, O₅ at 1.3 Å, O at 1.8 Å (the cut goes through a plane of Bi₂Ru₂, and leaves it partly filled, with BiRu)", "TiAlN₂'s indices are on its ordered cell's axes, and its (001) is the (100) face of its parent rock salt"], "other_endings": ["in the same DFT with TiAlN₂ ending in AlN, TiN at 2.1 Å, which ranks 0.60 J/m² behind: contact potential +2.13 eV and work of separation 1.50 J/m², with a bare work function of 2.61 eV for TiAlN₂ and O–Al nearest across (its joined cell's furthest atom, of O, moved 1.73 Å; less sure, for a rearranged joined cell, a rearranged bare slab, the start of a reaction or of mixing and a slab that may have changed form)"], "bonding": "shortest distance across 1.75 Å (O–Ti, the film's atom first); contacts within 1.17 times their covalent radii and 0.7 Å of both atoms' shortest: O–Ti 4.5 per nm² at 1.75–1.82 Å, Ru–N 0.9 per nm² at 2.14 Å, Ru–Ti 1.8 per nm² at 2.22–2.43 Å, Bi–Ti 2.7 per nm² at 2.79–3.45 Å", "structure": {"cell_A": [[-8.77, -5.847, 0.0], [5.847, -8.77, 0.0], [0.0, 0.0, 38.4]], "symbols": "Al N Ti N Al N Ti N Al N Ti N Al N Ti N Al N Ti N Al N Ti N Al N Ti N Al N Ti N Al N Ti N Al N Ti N Al N Ti N Al N Ti N Al N Ti N Al N Ti N Al N Ti N Al N Ti N Al N Ti N Al N Ti N Al N Ti N Al N Ti N Al N Ti N Al N Ti N Al N Ti N Al N Ti N Al N Ti N Al N Ti N Al N Ti N Al N Ti N Al N Ti N Al N Ti N Al N Ti N Al N Ti N Al N Ti N Al N Ti N Al N Ti N Al N Ti N Al N Ti N Al N Ti N Al N Ti N Bi Ru O O O O O O O Bi Bi Ru Ru O O O O O O O Bi Bi Ru Ru O O O O O O O Bi Bi Ru Ru O O O O O O O Bi Bi Ru Ru O O O O O O O Bi Ru Bi Ru O O O O O O O Bi Bi Ru Ru O O O O O O O Bi Bi Ru Ru O O O O O O O Bi Bi Ru Ru O O O O O O O Bi Bi Ru Ru O O O O O O O Bi Ru", "substrate_atoms": 156, "positions_from_the_learned_potential_A": [[-5.85, -8.77, 6.77], [-4.39, -7.31, 6.68], [-4.39, -7.31, 8.84], [-5.85, -8.77, 8.85], [-5.85, -8.77, 10.93], [-4.39, -7.31, 10.93], [-4.38, -7.31, 13.02], [-5.85, -8.78, 13.0], [-5.85, -8.83, 15.1], [-4.38, -7.3, 15.09], [-4.37, -7.32, 17.1], [-5.84, -8.76, 17.07], [-5.85, -5.84, 6.77], [-4.39, -4.38, 6.68], [-4.39, -4.39, 8.84], [-5.85, -5.85, 8.85], [-5.85, -5.85, 10.93], [-4.39, -4.39, 10.93], [-4.38, -4.38, 13.01], [-5.85, -5.85, 13.0], [-5.8, -5.81, 15.09], [-4.38, -4.38, 15.05], [-4.41, -4.4, 17.42], [-5.85, -5.86, 17.11], [-2.92, -11.69, 6.77], [-1.47, -10.23, 6.68], [-1.46, -10.23, 8.84], [-2.92, -11.69, 8.85], [-2.92, -11.69, 10.93], [-1.46, -10.23, 10.93], [-1.46, -10.23, 13.02], [-2.92, -11.7, 13.01], [-2.96, -11.69, 15.12], [-1.45, -10.23, 15.09], [-1.46, -10.25, 17.09], [-2.91, -11.71, 17.1], [-2.92, -8.77, 6.77], [-1.47, -7.31, 6.68], [-1.46, -7.31, 8.84], [-2.92, -8.77, 8.85], [-2.92, -8.77, 10.93], [-1.46, -7.31, 10.93], [-1.45, -7.3, 13.02], [-2.92, -8.77, 13.01], [-2.94, -8.79, 15.1], [-1.45, -7.31, 15.08], [-1.46, -7.29, 17.04], [-2.91, -8.77, 17.09], [-2.92, -5.84, 6.77], [-1.47, -4.38, 6.68], [-1.46, -4.39, 8.84], [-2.92, -5.85, 8.85], [-2.92, -5.85, 10.93], [-1.46, -4.39, 10.93], [-1.46, -4.38, 13.02], [-2.92, -5.84, 13.0], [-2.9, -5.75, 15.14], [-1.46, -4.38, 15.05], [-1.55, -4.35, 17.64], [-2.92, -5.86, 17.11], [-2.92, -2.92, 6.77], [-1.47, -1.46, 6.68], [-1.46, -1.46, 8.84], [-2.92, -2.92, 8.85], [-2.92, -2.92, 10.93], [-1.46, -1.46, 10.93], [-1.47, -1.47, 13.02], [-2.92, -2.92, 12.97], [-2.91, -2.9, 15.18], [-1.47, -1.46, 15.05], [-1.45, -1.43, 17.52], [-2.91, -2.89, 17.07], [-0.0, -11.69, 6.77], [1.46, -10.23, 6.68], [1.46, -10.23, 8.84], [-0.0, -11.69, 8.85], [-0.0, -11.69, 10.93], [1.46, -10.23, 10.93], [1.47, -10.23, 13.01], [0.0, -11.69, 13.0], [0.09, -11.68, 15.13], [1.47, -10.23, 15.04], [1.47, -10.3, 17.59], [-0.02, -11.7, 17.08], [-0.0, -8.77, 6.77], [1.46, -7.31, 6.68], [1.46, -7.31, 8.84], [-0.0, -8.77, 8.85], [0.0, -8.77, 10.93], [1.46, -7.31, 10.93], [1.46, -7.31, 13.02], [0.0, -8.77, 13.0], [0.1, -8.77, 15.14], [1.47, -7.31, 15.06], [1.45, -7.32, 17.52], [0.03, -8.79, 17.12], [-0.0, -5.84, 6.77], [1.46, -4.38, 6.68], [1.46, -4.39, 8.84], [-0.0, -5.85, 8.85], [-0.0, -5.85, 10.93], [1.46, -4.39, 10.93], [1.46, -4.39, 13.02], [0.0, -5.85, 12.99], [0.02, -5.81, 15.16], [1.45, -4.39, 15.1], [1.45, -4.38, 17.28], [-0.03, -5.83, 17.14], [-0.0, -2.92, 6.77], [-7.31, -7.31, 6.68], [-7.31, -7.31, 8.84], [-0.0, -2.92, 8.85], [-0.0, -2.92, 10.93], [-7.31, -7.31, 10.93], [-7.32, -7.32, 13.02], [-0.0, -2.93, 12.99], [-0.09, -2.96, 15.18], [-7.32, -7.32, 15.06], [-7.28, -7.3, 17.01], [-0.01, -2.94, 17.17], [-2.92, -14.61, 6.77], [-1.47, -13.15, 6.68], [-1.46, -13.16, 8.84], [5.85, -8.77, 8.85], [0.0, 0.0, 10.93], [-1.46, -13.16, 10.93], [-1.46, -13.15, 13.02], [5.84, -8.77, 13.0], [5.79, -8.8, 15.1], [-1.46, -13.15, 15.09], [-1.45, -13.16, 17.09], [-8.76, -5.84, 17.06], [2.92, -8.77, 6.77], [4.38, -7.31, 6.68], [4.38, -7.31, 8.84], [2.92, -8.77, 8.85], [2.92, -8.77, 10.93], [4.39, -7.31, 10.93], [4.38, -7.31, 13.02], [2.92, -8.77, 12.98], [2.89, -8.81, 15.21], [4.37, -7.31, 15.11], [4.4, -7.32, 17.19], [2.92, -8.77, 17.16], [2.92, -5.84, 6.77], [-4.39, -10.23, 6.68], [-4.39, -10.23, 8.84], [2.92, -5.85, 8.85], [2.92, -5.85, 10.93], [-4.39, -10.23, 10.93], [-4.39, -10.24, 13.02], [2.92, -5.85, 12.99], [2.9, -5.87, 15.13], [-4.39, -10.24, 15.06], [-4.37, -10.22, 17.4], [2.92, -5.88, 17.08], [-2.73, -5.86, 31.72], [1.49, -3.43, 31.45], [-6.9, -7.56, 31.13], [-3.08, -7.8, 31.01], [2.85, -4.4, 30.84], [-0.8, -6.38, 30.67], [-4.73, -5.66, 30.71], [-1.61, -11.06, 30.83], [-2.53, -4.62, 30.0], [-4.89, -7.53, 29.58], [-1.38, -8.17, 29.55], [-0.7, -4.86, 29.35], [2.97, -5.63, 29.4], [1.17, -5.15, 28.68], [0.52, -8.79, 28.28], [-4.35, -5.75, 28.14], [-2.3, -10.76, 28.1], [-5.21, -10.11, 28.1], [-1.33, -6.33, 28.15], [-3.26, -8.15, 27.7], [1.65, -3.48, 27.11], [-6.4, -5.73, 26.78], [-2.87, -6.37, 26.86], [-3.58, -10.0, 26.94], [-2.55, -4.49, 26.11], [1.27, -5.17, 25.66], [-1.58, -7.06, 25.67], [-5.02, -9.39, 25.62], [-2.1, -9.93, 25.63], [-4.48, -6.43, 25.69], [-6.9, -7.37, 25.17], [-2.07, -11.98, 24.34], [3.13, -5.4, 24.45], [-5.08, -7.75, 24.36], [-1.44, -8.51, 24.46], [-3.24, -8.09, 23.57], [-3.79, -11.97, 22.77], [-1.43, -10.09, 23.18], [-5.17, -6.18, 23.2], [-0.85, -7.0, 23.31], [-5.74, -9.26, 23.25], [0.99, -5.17, 22.88], [-2.8, -6.41, 22.07], [-3.57, -9.89, 21.38], [1.56, -3.51, 21.99], [-6.48, -5.55, 21.97], [-6.66, -7.5, 21.42], [-3.08, -7.93, 20.51], [2.51, -4.63, 20.8], [-0.81, -6.38, 20.92], [-5.27, -5.18, 20.53], [-1.57, -10.33, 20.52], [-4.28, -10.19, 19.23], [-0.99, -8.2, 19.82], [2.82, -5.53, 19.16], [4.57, -7.32, 31.72], [0.03, -10.74, 31.45], [0.41, -9.02, 31.13], [4.23, -9.26, 31.01], [1.39, -11.71, 30.84], [-2.27, -13.69, 30.67], [2.58, -7.12, 30.71], [-0.15, -3.76, 30.83], [-3.99, -11.93, 30.0], [2.42, -9.0, 29.58], [0.09, -0.86, 29.55], [-2.16, -12.17, 29.35], [-4.34, -4.16, 29.4], [-0.29, -12.46, 28.68], [-6.78, -7.33, 28.28], [2.96, -7.21, 28.14], [-0.84, -3.45, 28.1], [-3.74, -2.8, 28.1], [-2.79, -13.64, 28.15], [4.05, -9.61, 27.7], [0.19, -10.78, 27.11], [0.91, -7.19, 26.78], [4.44, -7.83, 26.86], [-2.12, -2.69, 26.94], [-4.01, -11.8, 26.11], [-0.19, -12.48, 25.66], [-3.04, -14.37, 25.67], [2.29, -10.85, 25.62], [-0.64, -2.62, 25.63], [2.83, -7.89, 25.69], [0.41, -8.83, 25.17], [-0.66, -4.65, 24.5], [-4.24, -3.84, 24.36], [2.21, -9.21, 24.31], [0.05, -1.19, 24.46], [4.09, -9.6, 23.5], [-2.27, -4.19, 22.91], [0.08, -2.72, 23.12], [2.09, -7.74, 23.12], [-8.14, -5.64, 23.13], [1.48, -10.65, 23.12], [-0.46, -12.45, 22.65], [4.7, -8.01, 21.9], [-1.74, -2.56, 21.7], [-0.08, -10.6, 21.92], [0.67, -6.95, 22.16], [0.34, -8.75, 21.37], [-1.29, -1.19, 19.28], [1.45, -10.73, 19.33], [-2.22, -14.05, 20.59], [1.48, -7.09, 19.29], [0.11, -3.18, 20.6], [-2.21, -4.17, 19.3], [0.91, -1.39, 19.71], [-4.2, -3.97, 19.68]], "relaxed_positions_A": [[-5.85, -8.77, 6.77], [-4.39, -7.31, 6.68], [-4.39, -7.31, 8.84], [-5.85, -8.77, 8.85], [-5.85, -8.77, 10.93], [-4.39, -7.31, 10.93], [-4.38, -7.3, 13.06], [-5.85, -8.77, 13.02], [-5.86, -8.85, 15.13], [-4.37, -7.29, 15.13], [-4.38, -7.33, 17.16], [-5.84, -8.75, 17.11], [-5.85, -5.84, 6.77], [-4.39, -4.38, 6.68], [-4.39, -4.39, 8.84], [-5.85, -5.85, 8.85], [-5.85, -5.85, 10.93], [-4.39, -4.39, 10.93], [-4.37, -4.38, 13.03], [-5.85, -5.84, 13.01], [-5.79, -5.8, 15.13], [-4.38, -4.38, 15.1], [-4.41, -4.42, 17.57], [-5.86, -5.86, 17.16], [-2.92, -11.69, 6.77], [-1.47, -10.23, 6.68], [-1.46, -10.23, 8.84], [-2.92, -11.69, 8.85], [-2.92, -11.69, 10.93], [-1.46, -10.23, 10.93], [-1.45, -10.23, 13.07], [-2.93, -11.7, 13.02], [-2.97, -11.68, 15.14], [-1.45, -10.23, 15.13], [-1.46, -10.25, 17.15], [-2.92, -11.7, 17.15], [-2.92, -8.77, 6.77], [-1.47, -7.31, 6.68], [-1.46, -7.31, 8.84], [-2.92, -8.77, 8.85], [-2.92, -8.77, 10.93], [-1.46, -7.31, 10.93], [-1.45, -7.3, 13.06], [-2.92, -8.77, 13.02], [-2.94, -8.78, 15.13], [-1.44, -7.31, 15.12], [-1.46, -7.29, 17.13], [-2.91, -8.77, 17.12], [-2.92, -5.84, 6.77], [-1.47, -4.38, 6.68], [-1.46, -4.39, 8.84], [-2.92, -5.85, 8.85], [-2.92, -5.85, 10.93], [-1.46, -4.39, 10.93], [-1.46, -4.38, 13.04], [-2.92, -5.84, 13.0], [-2.9, -5.74, 15.19], [-1.46, -4.38, 15.09], [-1.55, -4.34, 17.76], [-2.91, -5.86, 17.19], [-2.92, -2.92, 6.77], [-1.47, -1.46, 6.68], [-1.46, -1.46, 8.84], [-2.92, -2.92, 8.85], [-2.92, -2.92, 10.93], [-1.46, -1.46, 10.93], [-1.47, -1.47, 13.04], [-2.92, -2.92, 12.97], [-2.92, -2.9, 15.24], [-1.47, -1.46, 15.1], [-1.47, -1.42, 17.58], [-2.92, -2.9, 17.14], [-0.0, -11.69, 6.77], [1.46, -10.23, 6.68], [1.46, -10.23, 8.84], [-0.0, -11.69, 8.85], [0.0, -11.69, 10.93], [1.46, -10.23, 10.93], [1.47, -10.23, 13.03], [0.01, -11.69, 13.01], [0.1, -11.67, 15.18], [1.47, -10.23, 15.08], [1.47, -10.34, 17.75], [-0.02, -11.7, 17.16], [-0.0, -8.77, 6.77], [1.46, -7.31, 6.68], [1.46, -7.31, 8.84], [-0.0, -8.77, 8.85], [0.0, -8.77, 10.93], [1.46, -7.31, 10.93], [1.46, -7.32, 13.04], [0.01, -8.77, 12.99], [0.11, -8.77, 15.21], [1.47, -7.31, 15.09], [1.47, -7.31, 17.64], [0.04, -8.79, 17.19], [-0.0, -5.84, 6.77], [1.46, -4.38, 6.68], [1.46, -4.39, 8.84], [-0.0, -5.85, 8.85], [0.0, -5.85, 10.93], [1.46, -4.39, 10.93], [1.45, -4.39, 13.04], [0.0, -5.85, 12.99], [0.02, -5.82, 15.23], [1.45, -4.39, 15.13], [1.48, -4.39, 17.41], [-0.02, -5.83, 17.2], [-0.0, -2.92, 6.77], [-7.31, -7.31, 6.68], [-7.31, -7.31, 8.84], [-0.0, -2.92, 8.85], [0.0, -2.92, 10.93], [-7.31, -7.31, 10.93], [-7.32, -7.32, 13.05], [-0.0, -2.92, 12.99], [-0.09, -2.97, 15.24], [-7.32, -7.32, 15.09], [-7.28, -7.29, 17.07], [-0.01, -2.93, 17.23], [-2.92, -14.61, 6.77], [-1.47, -13.15, 6.68], [-1.46, -13.16, 8.84], [5.85, -8.77, 8.85], [0.0, 0.0, 10.93], [-1.46, -13.16, 10.93], [-1.46, -13.15, 13.06], [5.84, -8.77, 13.01], [5.78, -8.81, 15.13], [-1.46, -13.15, 15.13], [-1.46, -13.16, 17.13], [-8.77, -5.83, 17.11], [2.92, -8.77, 6.77], [4.38, -7.31, 6.68], [4.38, -7.31, 8.84], [2.92, -8.77, 8.85], [2.92, -8.77, 10.93], [4.39, -7.31, 10.93], [4.37, -7.31, 13.05], [2.92, -8.77, 12.98], [2.88, -8.82, 15.27], [4.37, -7.31, 15.14], [4.4, -7.3, 17.24], [2.91, -8.77, 17.23], [2.92, -5.84, 6.77], [-4.39, -10.23, 6.68], [-4.39, -10.23, 8.84], [2.92, -5.85, 8.85], [2.92, -5.85, 10.93], [-4.39, -10.23, 10.93], [-4.38, -10.23, 13.03], [2.92, -5.85, 13.0], [2.88, -5.87, 15.18], [-4.39, -10.24, 15.1], [-4.38, -10.22, 17.48], [2.93, -5.88, 17.12], [-2.83, -5.77, 31.76], [1.39, -3.34, 31.49], [-6.99, -7.47, 31.17], [-3.17, -7.71, 31.05], [2.76, -4.32, 30.89], [-0.9, -6.3, 30.72], [-4.83, -5.57, 30.76], [-1.71, -10.97, 30.87], [-2.62, -4.53, 30.04], [-4.98, -7.44, 29.63], [-1.47, -8.08, 29.59], [-0.79, -4.77, 29.4], [2.88, -5.54, 29.45], [1.07, -5.06, 28.72], [0.43, -8.7, 28.32], [-4.44, -5.66, 28.19], [-2.4, -10.67, 28.15], [-5.3, -10.02, 28.15], [-1.42, -6.24, 28.2], [-3.35, -8.06, 27.74], [1.56, -3.39, 27.15], [-6.5, -5.64, 26.82], [-2.97, -6.28, 26.91], [-3.68, -9.91, 26.99], [-2.64, -4.4, 26.16], [1.17, -5.08, 25.71], [-1.67, -6.97, 25.72], [-5.11, -9.3, 25.67], [-2.19, -9.84, 25.68], [-4.58, -6.34, 25.74], [-6.99, -7.28, 25.21], [-2.2, -11.93, 24.42], [3.01, -5.35, 24.47], [-5.14, -7.67, 24.42], [-1.53, -8.42, 24.49], [-3.33, -7.97, 23.61], [-3.89, -11.88, 22.86], [-1.51, -10.0, 23.27], [-5.28, -6.06, 23.27], [-0.9, -6.96, 23.35], [-5.78, -9.2, 23.3], [0.89, -5.1, 22.9], [-2.95, -6.28, 22.0], [-3.73, -9.8, 21.48], [1.5, -3.42, 22.07], [-6.61, -5.46, 22.06], [-6.75, -7.43, 21.54], [-3.23, -7.88, 20.51], [2.57, -4.61, 20.96], [-0.97, -6.34, 20.97], [-5.55, -5.12, 20.51], [-1.68, -10.24, 20.61], [-4.33, -10.18, 19.3], [-1.15, -8.17, 19.88], [2.75, -5.44, 19.21], [4.48, -7.23, 31.76], [-0.07, -10.65, 31.49], [0.31, -8.93, 31.17], [4.13, -9.17, 31.05], [1.3, -11.62, 30.89], [-2.36, -13.6, 30.72], [2.48, -7.03, 30.76], [-0.25, -3.67, 30.87], [-4.09, -11.84, 30.04], [2.33, -8.91, 29.63], [-0.01, -0.77, 29.59], [-2.25, -12.08, 29.4], [-4.43, -4.08, 29.45], [-0.39, -12.37, 28.72], [-6.88, -7.24, 28.32], [2.86, -7.12, 28.19], [-0.94, -3.36, 28.15], [-3.84, -2.71, 28.15], [-2.88, -13.55, 28.2], [3.96, -9.52, 27.74], [0.1, -10.7, 27.15], [0.81, -7.11, 26.82], [4.34, -7.74, 26.91], [-2.22, -2.6, 26.99], [-4.11, -11.71, 26.16], [-0.29, -12.39, 25.71], [-3.14, -14.28, 25.72], [2.2, -10.76, 25.67], [-0.73, -2.53, 25.68], [2.73, -7.8, 25.74], [0.32, -8.74, 25.21], [-0.76, -4.57, 24.53], [-4.35, -3.77, 24.4], [2.12, -9.13, 24.38], [-0.04, -1.1, 24.48], [4.02, -9.47, 23.56], [-2.33, -4.16, 22.92], [-0.01, -2.66, 23.17], [2.07, -7.62, 23.14], [-8.23, -5.5, 23.23], [1.37, -10.55, 23.18], [-0.56, -12.36, 22.68], [4.51, -7.91, 21.98], [-1.79, -2.58, 21.62], [-0.18, -10.5, 22.02], [0.57, -6.89, 22.2], [0.24, -8.68, 21.4], [-1.3, -1.18, 19.32], [1.49, -10.84, 19.43], [-2.37, -14.02, 20.69], [1.45, -7.05, 19.39], [0.09, -3.13, 20.64], [-2.11, -4.13, 19.4], [0.91, -1.29, 19.79], [-4.18, -4.13, 19.77]], "largest_force_eV_per_A": 0.056}, "notes_on_the_results": {"warnings": ["The joined cell has rearranged, moving an atom of O in Bi₂Ru₂O₇ by 1.7 Å, and another search could end elsewhere.", "The crystals have begun to react or mix, and the values include that. These atoms have lost at least half of their shortest bonds to their own crystal, and are bonded to the other: 1 O of Bi₂Ru₂O₇ (from Ru to Ti) and 1 O of Bi₂Ru₂O₇ (from Bi to Ti).", "Alone, the slab of Bi₂Ru₂O₇ has rearranged, moving an atom of O by 2.0 Å. Its bare levels are that slab's, and the work is measured against it.", "In the joined cell, through much of the slab of Bi₂Ru₂O₇, some distances between neighbours have changed by about 0.3 Å beyond any strain, so it may no longer have the structure that is named."]}, "run_times": ["structure search with the learned potential PET-MAD and D3 (266 atoms): 924 s on 16 vCPUs (AMD EPYC).", "r²SCAN+rVV10 relaxation of a slab in our DFT code, 6 runs (110 to 266 atoms): 160 to 3,867 s each on 16 vCPUs (Intel Xeon).", "r²SCAN+rVV10 single point of a slab in our DFT code, 2 runs (266 atoms): 366 to 654 s each on 60 vCPUs (AMD EPYC, Intel Xeon).", "r²SCAN+rVV10 single point of a slab in our DFT code, 3 runs (110 to 156 atoms): 156 to 184 s each on 16 vCPUs (Intel Xeon)."]}